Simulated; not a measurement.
{"formula": "MnCu4", "space_group": "I4/m", "property": "plasma frequency and Fermi velocity", "method": {"name": "r²SCAN", "program": "The DFT code and BoltzTraP2 26.3.1", "known_error": "In our tests on 28 metals, its plasma frequencies missed the measured ones by 13% in the median and were mostly too high, most of all in the magnets Fe and FeSn, at 1.7 and 2.6 times the measured."}, "notes": ["BoltzTraP2 interpolated the bands from 1272 irreducible k-points. The sums over the Fermi surface are at 300 K, without spin–orbit coupling. The plasma frequency is Drude's, unscreened. All electrons are taken to have one mean free path λ, which isn't calculated. Correlations that make electrons heavier are left out.", "These are the figures of the magnetic order that is given, and can change much with that order.", "The remaining notes are on the crystal's structure and ground state.", "r²SCAN can give a metal moments that are too large, or that the real one lacks, and can choose the wrong order."], "values": {"plasma_frequency_eV": 7.08, "rms_fermi_velocity_1e5_m_per_s": 8.59, "resistivity_times_mean_free_path_1e-16_ohm_m2": 9.2, "lowest_plasma_frequency_eV": 7.07, "highest_plasma_frequency_eV": 7.1, "resistivity_times_mean_free_path_along_best_axis_1e-16_ohm_m2": 9.08, "resistivity_times_mean_free_path_along_worst_axis_1e-16_ohm_m2": 9.25, "spin_polarisation_of_current_percent": 54}, "structure": {"cell": {"a": 5.789, "c": 3.593}, "sites": [["Mn", "2a", 0, 0, 0], ["Cu", "8h", 0.1973, 0.4013, 0]], "relaxed_in": "r²SCAN", "starting_structure": "a calculated one from the Alexandria database"}, "ground_state": {"method": "r²SCAN", "program": "dft", "energy_above_hull_meV_per_atom": 0, "magnetic_order": "ferromagnetic"}, "notes_on_the_results": {"notes": ["The plasma frequency is 7.07 eV in the ab plane and 7.10 along c, with a root mean square of 7.08.", "The resistivity times λ is 9.25 × 10⁻¹⁶ Ω m² in the ab plane and 9.08 along c, with a harmonic mean of 9.20.", "The mean plasma frequency is 6.21 eV for the majority spin and 3.40 eV for the minority spin, which add in squares. In these sums the two spins have 0.14 and 0.17 states per eV and atom, with root-mean-square velocities of 11.1 and 5.61 × 10⁵ m/s. With one relaxation time, the current's spin polarisation is 54%, in favour of the majority spin."]}, "run_times": {"this_property": ["r²SCAN single point with band energies, 6 runs (5 atoms, 1,440 k-points, spin-polarised): from 11 s (bands at 168 k-points) to 18 s (bands at 636 k-points) on 16 vCPUs (AMD EPYC), summing to 91 s.", "BoltzTraP2, band interpolation and Boltzmann transport, 3 runs (5 atoms, 8 bands): from 15 s (168 irreducible k-points) to 25 s (1,272 irreducible k-points) on 4 vCPUs (AMD EPYC), summing to 58 s.", "Together these used 28 vCPU-minutes."]}}